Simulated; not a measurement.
{"material": "amorphous SiO₂/largely crystalline HfO₂ with an oxide layer of Po", "family": "dipole layers between amorphous silica and largely crystalline hafnia", "design": {"dopant": "Po", "codopant": null, "share": 50}, "added_cations_1e14_per_cm2": {"Po": 7.26}, "method": "Learned potentials made this structure. NEP89 quenched the two films, and PET-MAD relaxed them, and then, with every mass set to 25 u, melted the middle of the stack at 5000 K, held it at 3200 K for 4.5 ps, cooled it to 1400 K in 9 ps and then to 100 K, and relaxed it. r²SCAN at 500 eV (PAW, Γ point, dipole correction) then relaxed it for up to 12 steps, towards 0.12 eV/Å. Atoms tagged 0 stayed where the potentials put them, and those tagged 2 moved as one body. The undoped stacks' and crystalline oxides' values were calculated beforehand in the DFT code, with the same PAW files. A threshold shift is the vacuum step of a blank, which is the same stack with a layer of HfO₂, less this stack's.", "check_against_measurements": "This method missed its check: for six elements, differences between mean shifts were 0.32 V off, where 0.25 was allowed and predicting no change gives 0.44. That supports a large change's direction, and not its size. The other quantities are unchecked. No measured shift was compared for Po.", "limits": "There is no silicon channel, gate metal or fixed charge, and the layer was put at the interface by hand. The potentials have no explicit long-range electrostatics. PET-MAD's energies favour large dipoles more than r²SCAN's do, so it probably exaggerates differences between layers. The slab's free faces can set its gap. The melt's height is fixed by an assumed volume for each oxide, which the added thickness mostly repeats.", "note": "This is one small glass. Its step scatters from glass to glass by 0.6 to 1.2 V, depending on the layer, so only the mean of many is a prediction. A state's shares are as the DFT code divides it among the atoms, and another division would give other shares.", "zero_of_the_shifts": "The blank only adds HfO₂ to HfO₂, which should shift nothing, yet its vacuum step lies 0.26 ± 0.05 V from that of the stack with no layer, for an unknown cause. So the zero of these shifts is unsure by about that much, and those from the blank were mostly more negative than the measured ones.", "threshold_shift_of_all_cells_V": {"mean": -0.785, "standard_error": 0.059, "cells": 126, "mean_from_the_stack_with_no_layer": -0.517}, "r2SCAN": {"vacuum_step_hafnia_less_silica_eV": -0.55, "slab_gap_eV": 2.704, "highest_filled_state_shares": {"Si": 0.0, "O": 0.95, "Hf": 0.04, "Po": 0.0}, "lowest_empty_state_shares": {"Si": 0.04, "O": 0.45, "Hf": 0.01, "Po": 0.5}, "threshold_shift_V": -1.542, "largest_force_left_eV_per_angstrom": 0.058, "dopants": {"Po": {"effective_coordination_number": 4.03, "oxygen_bond_angstrom": 2.126, "share_of_its_oxygens_on_Si": 0.39, "share_of_its_oxygens_on_Hf": 0.7}}, "Si_O_Si_bridges": 39, "oxygens_on_one_Si": 18, "O_O_bonds": 0}, "structure_from_the_learned_potentials": {"cell_angstrom": [10.5, 10.5, 30.0], "elements": "Si O Si Si Si O O O O Si O O Si O O O O O Si O O Si O O Si Si O Si O Si O O O O Si O O Si O Si O O O Si Si O Si Si Si O Si O O O Si O O O O O O O O Si O O O O O Si O O O Hf Hf Hf Hf Hf Hf O Hf O Hf O O O O O Hf Hf O O O O Hf O O O Hf O O O O O Hf O O O O Hf Hf Hf Hf O O O O O O O O Hf O Hf O O O Hf O O O O Hf O O O O Hf O Hf O O Hf O O O Po O O Po Po O O O O Po O O Po O O O Po Po O O Po O", "tags": "111101100011101111100011001001100010010001111001001111000110010000110111121221211111212122211222211112121211212212112211112112211122112222221222111111111111111111111111", "positions_angstrom": [[8.589, 8.564, 11.985], [5.826, 0.048, 13.638], [4.784, 5.721, 11.965], [2.644, 7.926, 9.541], [8.864, 7.868, 6.551], [9.139, 10.105, 11.894], [0.902, 5.559, 11.342], [5.533, 2.681, 6.889], [7.373, 4.471, 6.249], [2.384, 2.802, 9.104], [2.17, 8.101, 11.112], [9.37, 4.047, 10.529], [3.476, 6.051, 16.455], [10.433, 10.126, 8.779], [3.206, 9.408, 9.201], [8.772, 1.295, 9.939], [8.823, 8.139, 10.442], [3.24, 1.537, 9.874], [7.741, 7.434, 9.505], [9.747, 3.645, 5.6], [7.304, 3.575, 8.693], [9.928, 2.061, 5.98], [3.66, 4.872, 19.635], [6.958, 8.693, 12.257], [4.35, 5.27, 9.008], [6.373, 3.944, 7.399], [2.551, 6.003, 15.137], [0.784, 9.171, 7.767], [3.167, 4.187, 8.889], [10.241, 2.369, 13.495], [0.35, 8.224, 19.149], [6.188, 0.344, 5.87], [8.029, 0.079, 7.715], [1.421, 7.861, 8.453], [0.395, 4.057, 11.139], [2.064, 2.247, 7.641], [4.922, 0.519, 8.222], [5.993, 1.485, 13.017], [10.311, 8.581, 6.63], [8.949, 4.845, 6.381], [3.718, 6.763, 9.088], [4.556, 9.702, 15.758], [5.854, 5.089, 13.024], [8.512, 4.533, 9.257], [4.117, 0.172, 9.566], [1.906, 10.106, 7.084], [2.13, 1.106, 6.508], [8.439, 1.021, 11.479], [5.07, 1.144, 6.722], [5.334, 5.141, 7.74], [5.682, 8.585, 11.22], [4.8, 7.375, 11.869], [4.93, 10.017, 10.868], [7.731, 5.854, 9.754], [7.746, 10.481, 6.109], [3.649, 1.097, 5.924], [9.071, 6.394, 5.876], [5.038, 5.094, 10.476], [0.594, 0.983, 13.727], [9.815, 1.931, 7.609], [0.899, 1.515, 5.509], [6.537, 2.558, 14.234], [9.45, 4.824, 7.938], [9.256, 0.728, 8.548], [8.181, 7.773, 8.036], [7.981, 8.925, 5.67], [0.607, 0.315, 18.604], [6.864, 1.29, 11.665], [8.751, 1.072, 5.392], [3.413, 0.233, 15.187], [6.28, 8.064, 9.805], [1.15, 3.088, 10.07], [6.304, 3.552, 20.068], [7.083, 9.171, 24.178], [6.846, 6.487, 16.836], [8.833, 6.587, 23.08], [5.33, 1.335, 23.077], [2.325, 3.485, 20.36], [5.33, 6.584, 23.081], [6.571, 2.828, 17.522], [7.043, 5.47, 20.216], [3.643, 2.354, 19.333], [6.798, 9.338, 14.88], [9.212, 7.388, 12.858], [1.829, 10.466, 24.548], [8.206, 6.516, 18.483], [0.086, 5.178, 22.6], [4.975, 6.566, 16.138], [0.082, 9.174, 24.179], [1.83, 6.585, 23.084], [0.078, 10.427, 22.595], [5.813, 8.956, 19.495], [2.015, 9.369, 20.723], [3.579, 10.422, 22.593], [0.082, 3.921, 24.181], [7.082, 2.448, 22.789], [1.829, 2.772, 24.605], [3.37, 9.93, 18.54], [7.141, 10.038, 20.558], [8.748, 4.307, 19.896], [8.756, 6.574, 20.966], [8.833, 8.022, 24.606], [9.494, 2.997, 14.772], [5.33, 10.464, 24.55], [10.452, 9.848, 15.084], [0.082, 7.704, 22.789], [9.177, 2.664, 17.768], [7.703, 4.842, 15.866], [8.829, 10.464, 24.554], [3.435, 0.316, 20.372], [8.832, 1.336, 23.079], [3.582, 9.171, 24.178], [7.952, 2.512, 19.444], [1.831, 8.025, 24.608], [5.394, 6.499, 20.984], [6.706, 8.616, 16.89], [7.083, 10.421, 22.594], [3.58, 7.697, 22.792], [5.33, 0.78, 20.973], [8.87, 9.126, 20.666], [0.909, 8.82, 13.49], [7.938, 2.327, 16.033], [0.081, 2.455, 22.786], [4.954, 3.709, 18.382], [9.744, 0.88, 16.206], [7.082, 7.698, 22.79], [8.828, 5.213, 24.551], [1.669, 8.925, 17.732], [8.774, 1.287, 20.87], [2.007, 10.408, 16.04], [5.331, 2.772, 24.603], [3.578, 5.17, 22.598], [0.114, 9.974, 20.485], [7.053, 0.537, 16.038], [7.079, 5.172, 22.595], [3.58, 2.448, 22.79], [5.329, 5.213, 24.553], [3.58, 3.92, 24.181], [8.833, 2.772, 24.607], [1.828, 1.337, 23.076], [1.837, 6.168, 20.881], [5.332, 8.023, 24.604], [7.082, 3.919, 24.179], [1.831, 5.214, 24.56], [3.218, 10.288, 13.584], [3.779, 1.811, 15.316], [1.512, 6.386, 13.271], [4.638, 2.354, 12.633], [7.342, 0.58, 18.868], [10.005, 6.193, 19.422], [4.594, 3.645, 14.224], [0.341, 8.454, 16.386], [10.443, 5.658, 14.427], [7.448, 7.23, 14.936], [3.378, 5.174, 12.64], [1.76, 10.076, 12.225], [0.961, 3.459, 19.062], [9.061, 2.106, 12.442], [8.407, 5.666, 13.97], [1.863, 1.518, 20.977], [0.648, 3.407, 12.627], [5.927, 5.538, 18.454], [0.594, 1.979, 17.399], [3.547, 6.889, 19.97], [8.642, 9.645, 14.4], [2.758, 7.06, 17.627], [5.647, 10.174, 17.732], [3.728, 4.502, 16.972]]}, "structure_after_r2SCAN": {"cell_angstrom": [10.5, 10.5, 30.0], "elements": "Si O Si Si Si O O O O Si O O Si O O O O O Si O O Si O O Si Si O Si O Si O O O O Si O O Si O Si O O O Si Si O Si Si Si O Si O O O Si O O O O O O O O Si O O O O O Si O O O Hf Hf Hf Hf Hf Hf O Hf O Hf O O O O O Hf Hf O O O O Hf O O O Hf O O O O O Hf O O O O Hf Hf Hf Hf O O O O O O O O Hf O Hf O O O Hf O O O O Hf O O O O Hf O Hf O O Hf O O O Po O O Po Po O O O O Po O O Po O O O Po Po O O Po O", "tags": "111101100011101111100011001001100010010001111001001111000110010000110111121221211111212122211222211112121211212212112211112112211122112222221222111111111111111111111111", "positions_angstrom": [[8.565, 8.612, 11.985], [5.822, 0.152, 13.536], [4.771, 5.741, 11.958], [2.642, 7.926, 9.535], [8.864, 7.868, 6.551], [9.093, 10.16, 11.857], [0.886, 5.594, 11.292], [5.533, 2.681, 6.889], [7.373, 4.471, 6.249], [2.384, 2.802, 9.104], [2.157, 8.136, 11.107], [9.36, 4.052, 10.521], [3.448, 6.199, 16.35], [10.433, 10.126, 8.779], [3.201, 9.412, 9.203], [8.808, 1.348, 9.927], [8.778, 8.197, 10.432], [3.222, 1.531, 9.876], [7.729, 7.447, 9.501], [9.747, 3.645, 5.6], [7.304, 3.575, 8.693], [9.928, 2.061, 5.98], [3.564, 4.983, 19.512], [6.923, 8.698, 12.255], [4.35, 5.27, 9.008], [6.373, 3.944, 7.399], [2.484, 6.223, 15.055], [0.784, 9.171, 7.767], [3.167, 4.187, 8.889], [10.223, 2.401, 13.463], [0.339, 8.284, 19.056], [6.188, 0.344, 5.87], [8.029, 0.079, 7.715], [1.421, 7.861, 8.453], [0.393, 4.09, 11.103], [2.064, 2.247, 7.641], [4.922, 0.519, 8.222], [5.982, 1.597, 12.932], [10.311, 8.581, 6.63], [8.949, 4.845, 6.381], [3.718, 6.763, 9.088], [4.533, 9.812, 15.648], [5.872, 5.171, 13.017], [8.506, 4.542, 9.25], [4.11, 0.178, 9.558], [1.906, 10.106, 7.084], [2.13, 1.106, 6.508], [8.408, 1.081, 11.448], [5.07, 1.144, 6.722], [5.334, 5.141, 7.74], [5.656, 8.59, 11.204], [4.75, 7.395, 11.85], [4.923, 10.026, 10.855], [7.734, 5.868, 9.756], [7.746, 10.481, 6.109], [3.649, 1.097, 5.924], [9.071, 6.394, 5.876], [5.04, 5.107, 10.476], [0.569, 1.003, 13.642], [9.815, 1.931, 7.609], [0.899, 1.515, 5.509], [6.547, 2.651, 14.139], [9.45, 4.824, 7.938], [9.256, 0.728, 8.548], [8.181, 7.773, 8.036], [7.981, 8.925, 5.67], [0.595, 0.407, 18.527], [6.834, 1.385, 11.563], [8.751, 1.072, 5.392], [3.372, 0.303, 15.065], [6.256, 8.052, 9.799], [1.146, 3.092, 10.062], [6.21, 3.678, 19.954], [7.034, 9.277, 24.058], [6.822, 6.584, 16.751], [8.784, 6.693, 22.959], [5.281, 1.441, 22.956], [2.295, 3.557, 20.272], [5.282, 6.69, 22.96], [6.45, 2.935, 17.359], [6.972, 5.578, 20.148], [3.597, 2.455, 19.212], [6.757, 9.412, 14.785], [9.224, 7.403, 12.788], [1.78, 10.572, 24.427], [8.222, 6.655, 18.308], [0.037, 5.284, 22.48], [4.952, 6.667, 15.995], [0.033, 9.28, 24.059], [1.782, 6.691, 22.963], [0.029, 10.533, 22.475], [5.751, 9.104, 19.399], [2.087, 9.395, 20.492], [3.53, 10.528, 22.472], [0.033, 4.027, 24.061], [7.034, 2.554, 22.669], [1.78, 2.878, 24.484], [3.408, 10.122, 18.358], [7.121, 10.168, 20.44], [8.67, 4.432, 19.773], [8.672, 6.718, 20.837], [8.784, 8.128, 24.486], [9.53, 3.03, 14.765], [5.282, 10.57, 24.429], [10.408, 9.908, 15.051], [0.034, 7.81, 22.668], [9.104, 2.762, 17.691], [7.659, 4.9, 15.76], [8.78, 10.57, 24.433], [3.448, 0.43, 20.244], [8.784, 1.442, 22.958], [3.533, 9.277, 24.057], [7.874, 2.634, 19.373], [1.782, 8.131, 24.487], [5.324, 6.619, 20.867], [6.667, 8.688, 16.785], [7.034, 10.527, 22.473], [3.532, 7.803, 22.671], [5.309, 0.927, 20.838], [8.856, 9.28, 20.488], [0.883, 8.836, 13.448], [7.873, 2.399, 15.946], [0.032, 2.561, 22.666], [4.889, 3.842, 18.274], [9.702, 0.906, 16.18], [7.033, 7.804, 22.67], [8.779, 5.319, 24.43], [1.68, 9.041, 17.665], [8.676, 1.441, 20.774], [1.976, 10.483, 15.922], [5.282, 2.878, 24.483], [3.529, 5.276, 22.477], [0.147, 10.018, 20.391], [7.024, 0.615, 15.912], [7.03, 5.278, 22.475], [3.532, 2.554, 22.669], [5.28, 5.319, 24.433], [3.531, 4.026, 24.06], [8.784, 2.878, 24.486], [1.78, 1.443, 22.955], [1.773, 6.315, 20.784], [5.283, 8.129, 24.483], [7.033, 4.025, 24.058], [1.782, 5.32, 24.44], [3.186, 10.312, 13.462], [3.693, 1.9, 15.139], [1.376, 6.475, 13.252], [4.634, 2.467, 12.547], [7.27, 0.729, 18.74], [9.937, 6.311, 19.337], [4.556, 3.724, 14.143], [0.338, 8.522, 16.342], [10.376, 5.72, 14.421], [7.417, 7.279, 14.829], [3.396, 5.153, 12.658], [1.717, 10.078, 12.166], [0.919, 3.534, 18.979], [9.0, 2.146, 12.456], [8.343, 5.7, 13.912], [1.818, 1.568, 20.847], [0.621, 3.444, 12.598], [5.875, 5.667, 18.353], [0.494, 2.077, 17.347], [3.481, 6.996, 19.91], [8.622, 9.644, 14.304], [2.779, 7.214, 17.531], [5.614, 10.273, 17.626], [3.669, 4.63, 16.825]]}, "run_times": ["melt and quench of 2 cells with the learned potential PET-MAD, 64 runs (168 atoms): 2,073 to 5,626 s each on 4 vCPUs (AMD EPYC, Intel Xeon).", "r²SCAN relaxation, 128 runs (168 atoms): 518 to 2,267 s each on 16 vCPUs (AMD EPYC, Intel Xeon).", "HSE06 single point, 4 runs (168 atoms): 678 to 897 s each on 16 vCPUs (AMD EPYC)."]}